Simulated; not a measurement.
{"formula": "Cu2WS4", "space_group": "I-42m", "property": "lattice thermal conductivity", "of": {"temperature_K": 300}, "method": {"name": "the phonons' Boltzmann equation with three-phonon, four-phonon and isotope scattering, and wave-like tunnelling between branches, on forces from r²SCAN+rVV10", "program": "The DFT code, phono3py 4.13 and FourPhonon 1.3, with our own scripts for the force constants", "known_error": "In our test of r²SCAN+rVV10 near 300 K on 14 crystals of layers or chains, and none of molecules, it was typically a factor of 1.4 from the measured value, and mostly too high."}, "notes": ["The conductivity is a mean over directions, for the perfect lattice as it is at 0 K, whether or not that survives to this temperature.", "The force constants were fitted to the forces in 148 randomly displaced supercells, with Born charges found by perturbation theory with r²SCAN.", "Across weak bonds the value is the least sure: in three layered crystals, other random supercells moved it by 11 to 24%, and the ratio of the best direction to the worst by up to 37%.", "The strongest bonds set the cubic forces' share, which says little of a loosely held atom.", "The carriers' medians are weighted by the heat that each mode carries, and that of the free path needn't be the product of the other two. These medians follow whichever modes still carry the heat, so more scattering can raise them.", "The carriers' speed along a direction is only its part that way, and the figures that name no direction are of the mean.", "Branches are counted from the lowest at each wavevector.", "The phonons' mesh has 1,694 wavevectors, and a listed mode's share of the heat is that of all its equivalent wavevectors together. The modes nearest Γ also stand for the longer waves that the mesh misses, so their shares, and those of the lowest frequencies, depend on the mesh.", "Tunnelling between branches is in the conductivity, and is left out of the shares of the heat and of the medians.", "The grains' walls are taken to scatter every phonon. The values by axis within one grain have the bulk crystal's tunnelling.", "Wavevectors q are in the reciprocal axes of the conventional cell.", "The values leave out spin–orbit coupling.", "The remaining notes are on the crystal's structure and ground state.", "r²SCAN+rVV10 puts Cu's and Ag's filled d levels too high, so such a compound's gap is typically 0.6 to 1.1 eV too narrow, and can close."], "values": {"conductivity_W_per_m_K": 7.2, "conductivity_by_axis_W_per_m_K": {"a": 9.9, "b": 9.9, "c": 1.7}, "isotopically_pure_conductivity_W_per_m_K": 7.3, "conductivity_in_100_nm_grains_W_per_m_K": 4.5, "conductivity_by_axis_within_one_100_nm_grain_W_per_m_K": {"a": 6.4, "b": 6.4, "c": 0.83}, "frequency_below_which_heat_is_carried_in_100_nm_grains_cm-1": {"50%": 57, "90%": 111}, "percent_of_heat_by_the_lowest_three_branches_in_100_nm_grains": 68, "lattice_thermal_diffusivity_mm2_per_s": 4.1, "isochoric_heat_capacity_MJ_per_m3_K": 1.75, "heat_carriers": {"median_free_path_nm": 50, "median_speed_km_per_s": 2.2, "median_lifetime_ps": 21, "percent_of_heat_capacity_that_carries_half_the_heat": 2.2}, "heat_carriers_along_the_best_direction": {"median_speed_km_per_s": 1.9, "median_lifetime_ps": 20, "percent_of_heat_capacity_that_carries_half_the_heat": 1.4}, "heat_carriers_along_the_worst_direction": {"median_speed_km_per_s": 1.2, "median_lifetime_ps": 43, "percent_of_heat_capacity_that_carries_half_the_heat": 0.21}, "frequency_below_which_heat_is_carried_cm-1": {"50%": 46, "90%": 109}, "percent_of_heat_by_frequency_cm-1": {"0 to 20": 8, "20 to 40": 32, "40 to 60": 26, "60 to 80": 13, "80 to 100": 8, "100 to 120": 8, "over 120": 5}, "percent_of_heat_by_branch": {"1": 17, "2": 30, "3": 31, "4": 4, "5": 8, "6": 7, "7 to 21": 4}, "modes_that_carry_the_most_heat": [{"branch": 3, "at": "q = (1/11, 0, 0)", "equivalent_wavevectors": 4, "frequency_cm-1": 28, "speed_km_per_s": 4.8, "lifetime_ps": 88, "percent_of_heat": 3.8}, {"branch": 3, "at": "q = (1/11, 0, 1/7)", "equivalent_wavevectors": 8, "frequency_cm-1": 29, "speed_km_per_s": 4.6, "lifetime_ps": 52, "percent_of_heat": 3.3}, {"branch": 2, "at": "q = (1/11, 1/11, 1/7)", "equivalent_wavevectors": 8, "frequency_cm-1": 27, "speed_km_per_s": 3.0, "lifetime_ps": 78, "percent_of_heat": 1.9}, {"branch": 3, "at": "q = (1/11, 0, 2/7)", "equivalent_wavevectors": 8, "frequency_cm-1": 33, "speed_km_per_s": 3.9, "lifetime_ps": 41, "percent_of_heat": 1.5}, {"branch": 2, "at": "q = (1/11, 1/11, 0)", "equivalent_wavevectors": 4, "frequency_cm-1": 26, "speed_km_per_s": 3.1, "lifetime_ps": 100, "percent_of_heat": 1.5}, {"branch": 3, "at": "q = (1/11, 1/11, 1/7)", "equivalent_wavevectors": 8, "frequency_cm-1": 35, "speed_km_per_s": 3.9, "lifetime_ps": 35, "percent_of_heat": 1.5}, {"branch": 2, "at": "q = (2/11, 1/11, 1/7)", "equivalent_wavevectors": 16, "frequency_cm-1": 35, "speed_km_per_s": 3.2, "lifetime_ps": 29, "percent_of_heat": 1.4}, {"branch": 3, "at": "q = (0, 0, 1/7)", "equivalent_wavevectors": 2, "frequency_cm-1": 11, "speed_km_per_s": 2.4, "lifetime_ps": 320, "percent_of_heat": 1.3}], "heat_capacity_weighted_anharmonic_linewidth_percent_of_frequency": 1.5, "cubic_forces_at_classical_thermal_displacements_percent_of_harmonic": 17, "four_phonon_percent_of_heat_carrying_phonons_scattering": 11, "tunnelling_percent_of_conductivity": 2}, "structure": {"cell": {"a": 5.393, "c": 10.119}, "sites": [["Cu", "4c", 0, 0.5, 0], ["W", "2a", 0, 0, 0], ["S", "8i", 0.239, 0.239, 0.1274]], "relaxed_in": "r²SCAN+rVV10", "starting_structure": "a measured one from the Crystallography Open Database"}, "ground_state": {"method": "r²SCAN+rVV10", "program": "dft", "energy_above_hull_meV_per_atom": 39, "magnetic_order": "none"}, "notes_on_the_results": {"notes": ["The conductivity would be 14% higher without four-phonon scattering, and 6% lower in the relaxation-time approximation.", "Our own correction for the longest sound waves, which phono3py's mesh samples poorly, gives 8% of the conductivity.", "Tunnelling isn't calculated again for the mean values without four-phonon scattering, with one isotope of each element and in grains, but is held at 0.18 W/(m K).", "By the fitted force constants, the lowest optical mode at Γ is 97 cm⁻¹, moving the atoms mostly along c, with 84% of its kinetic energy on Cu and 16% on S; and the lowest mode of the waves that double the cell, at the zone-boundary point q = (0, 0, 1), is 34 cm⁻¹, moving the atoms mostly perpendicular to c, with 42% of its kinetic energy on W, 30% on Cu and 28% on S. Under 40 cm⁻¹ the fit can be off by tens of cm⁻¹, and can hide a weak instability.", "A separate calculation of its harmonic spectrum, by frozen waves, found no imaginary mode at its own wavevectors."]}, "run_times": {"this_property": ["Drawing of randomly displaced supercells: 1 s on 4 vCPUs (AMD EPYC).", "r²SCAN+rVV10 single point, 108 runs: from 5 s to 49 s (both of those: 28 atoms, 12 k-points) on 16 vCPUs (Intel Xeon), summing to 28 min.", "r²SCAN+rVV10 single point, 44 runs: from 10 s (21 atoms, 12 k-points) to 74 s (21 atoms, 18 k-points) on 4 vCPUs (Intel Xeon), summing to 29 min.", "r²SCAN DFPT permittivity and Born charges with their ground state (7 atoms, 5×5×5 k-mesh, further k-points of its own for the field's response): 41 s on 4 vCPUs (Intel Xeon).", "phono3py and FourPhonon, phonon Boltzmann transport with three-phonon scattering and randomly sampled four-phonon processes, after a fit of force constants to given forces (7 atoms, 1,694 three-phonon q-points): 5.0 min on 16 vCPUs (AMD EPYC).", "Together these used 11 vCPU-hours."]}}